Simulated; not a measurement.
{"formula": "Mg3V2O8", "space_group": "Cmce", "property": "elastic stiffness", "method": {"name": "r²SCAN, from the stresses under strains of about 1% with the atoms relaxed, at 0 K", "program": "dft", "known_error": "In our tests of r²SCAN on semiconductors and insulators without moments, the bulk modulus was typically 6% from the measured one (167 crystals), and the shear modulus 4%, mostly too high (57)."}, "notes": ["The constants are the independent ones, in Voigt's notation, with x along a and y in the plane of a and b.", "The first three moduli are a polycrystal's, as Hill's means of Reuss's and Voigt's bounds, and they give the sound speeds and the Debye temperature. The hydrostatic bulk modulus is a single crystal's, in the limit of zero pressure. The minimum conductivity is Cahill's estimate of what vibrations alone would carry in the same solid fully disordered, at high temperature, and isn't the crystal's.", "An elastically stable crystal can still have unstable vibrations.", "The remaining notes are on the crystal's structure and ground state.", "In our tests on thirteen oxides of pentavalent V, the gap in r²SCAN was from 13% narrower than the measured one to 30% wider, and more often wider."], "caution": "The crystal's structure or ground state is in some doubt; see the notes after the results.", "structure": {"cell": {"a": 6.031, "b": 11.438, "c": 8.29}, "sites": [["Mg", "4a", 0, 0, 0], ["Mg", "8e", 0.25, 0.1357, 0.25], ["V", "8f", 0, 0.1203, 0.6198], ["O", "8f", 0, 0.0025, 0.2459], ["O", "8f", 0, 0.2481, 0.7264], ["O", "16g", 0.2286, 0.1176, 0.5011]], "relaxed_in": "r²SCAN", "starting_structure": "a calculated one from the Materials Project"}, "values": {"bulk_modulus_GPa": 121, "shear_modulus_GPa": 70.7, "young_modulus_GPa": 177, "poisson_ratio": 0.25, "elastically_stable": true, "elastic_constants_GPa": {"C11": 205, "C12": 66.2, "C13": 71.3, "C22": 234, "C23": 80.7, "C33": 212, "C44": 64.0, "C55": 82.2, "C66": 65.0}, "density_g_per_cm3": 3.52, "hydrostatic_bulk_modulus_GPa": 120, "bulk_modulus_bounds_GPa": [120, 121], "shear_modulus_bounds_GPa": [70.3, 71.1], "universal_anisotropy_index": 0.06, "bulk_over_shear_modulus": 1.71, "young_moduli_along_x_y_z_GPa": [174, 195, 172], "linear_compressibilities_along_x_y_z_per_TPa": [3.14, 2.45, 2.73], "longitudinal_sound_speed_km_per_s": 7.82, "transverse_sound_speed_km_per_s": 4.48, "mean_sound_speed_km_per_s": 4.98, "debye_temperature_K": 667, "minimum_lattice_thermal_conductivity_W_per_m_K": 1.9}, "measured": ["Measured: density 3.473 g/cm³ (orthorhombic, calculated from X-ray cell).", "Measured: density 3.473 g/cm³ (orthorhombic, calculated crystallographic density)."], "ground_state": {"method": "r²SCAN", "program": "dft", "energy_above_hull_meV_per_atom": 0, "magnetic_order": "none"}, "notes_on_the_results": {"notes": ["The remaining notes are on the crystal's structure and ground state.", "Learned potentials relaxed some other structures of this formula and put them higher, and DFT didn't calculate them, so one may still be lower."]}, "run_times": {"this_property": ["r²SCAN relaxation in a fixed cell for the elastic constants, 7 runs (26 atoms, 72 k-points): from 23 s (3 steps) to 51 s (5 steps) on 16 vCPUs (AMD EPYC), summing to 4.5 min."]}}